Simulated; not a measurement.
{"formula": "Rb2Sc2PaSe6", "space_group": "C2/m", "property": "relaxed structure and formation energy", "method": {"name": "r²SCAN+rVV10", "program": "dft", "known_error": "On compounds of Pa to Cm in our tests, with or without rVV10, it missed over 50 measured formation enthalpies by 0.07 to 0.08 eV per atom and 147 volumes by 2.2% on average. Its competing phases and elements may have used any of our builds. Put on one zero, their energies agreed within 0.13 meV per atom in nine of ten, but about one magnetic run in fifty ended in another state."}, "notes": ["A learned potential took the relaxation's first steps, and DFT finished it. No distortion of lower symmetry was looked for, except any that an order of spins or orbitals brings, so the crystal may be unstable against one.", "The values with spin–orbit coupling rest on a further run, with no atom moved and the spins started along c. All the others leave it out. With Pa to Cm we haven't tested the coupling's effect on the formation energy against measurement, and it can differ much between functionals and between programs.", "The hull is built from a list of measured and predicted phases of these elements, in the same method. Most of those were relaxed by a learned potential and then loosely by DFT, which in a few left the potential's cell as it was.", "In our tests the cohesive energies of 22 transition metals missed by 0.4 eV per atom on average, and a compound carries its elements' errors in proportion.", "In our tests the cohesive energies of Th to Cm missed by up to 1 eV per atom.", "A label such as Se1 counts that element's sites, in the structure's order.", "The formation energy is relative to bcc Rb, hcp Sc (ferromagnetic in r²SCAN+rVV10, unlike the real metal; the moments lower that metal by about 40 meV per Sc atom), tetragonal Pa and trigonal Se.", "Our list of phases has no other structure of this formula, so none was compared.", "Few compounds of Pa have been made, so a missing competing phase is likelier than usual.", "A partly filled 5f shell has several states in r²SCAN, and a calculation can end in one that is up to 0.1 eV per atom above the lowest, with another gap and another ranking of the magnetic orders.", "The moments on protactinium are the spins alone, without the orbital moment, which opposes the spin and is usually as large or larger. The real moments on protactinium, and their order, may be quite different, or they may vanish.", "Protactinium has no stable isotope, so this crystal is radioactive.", "With spin–orbit coupling a gap in r²SCAN+rVV10 is usually too narrow, so it needn't be nearer the real one than the gap without.", "r²SCAN+rVV10 can choose the wrong magnetic order, or give one to a crystal that really has none."], "caution": "Some of these results are doubtful; see the notes after them.", "values": {"formation_energy_eV_per_atom": -1.812, "energy_above_hull_meV_per_atom": 0, "cohesive_energy_eV_per_atom": 4.83, "band_gap_eV": 0.45, "gap_is_direct": false, "least_direct_gap_eV": 0.48, "density_g_per_cm3": 4.75, "volume_Å3_per_atom": 30.66, "magnetic_order": "ferromagnetic", "kind_of_order_is_decided_in_this_method": false, "net_moment_μB_per_formula_unit": 1.0, "formation_energy_with_spin_orbit_eV_per_atom": -1.812, "band_gap_with_spin_orbit_eV": 0.31, "dimensions_of_bonding": 3, "is_polar": false, "nearest_neighbours_Å": {"Sc–Se": 2.73, "Pa–Se": 2.85, "Rb–Se": 3.38}, "neighbours": {"Rb": "6 Se (2 at 3.38, 2 at 3.43 and 2 at 3.44 Å)", "Sc": "6 Se (2 at 2.73 and 4 at 2.74 Å) [ScSe₆ octahedron, angles 85 to 92°]", "Pa": "6 Se (4 at 2.85 and 2 at 2.86 Å) [PaSe₆ octahedron, angles 86 to 94°]", "Se1": "2 Sc at 2.74 Å, 1 Pa at 2.86 Å and 2 Rb at 3.44 Å", "Se2": "2 Sc at 2.73 and 2.74 Å, 1 Pa at 2.85 Å and 2 Rb at 3.38 and 3.43 Å"}, "shortest_distances_of_other_pairs_Å": {"Rb–Rb": 3.97}, "lowest_mixture_of_other_formulas": [{"formula": "Rb2Pa2Se5", "space_group": "Cmce", "share_of_atoms": 0.409, "formation_energy_eV_per_atom": -1.65, "structure_is_from": "Alexandria"}, {"formula": "RbSc3Se5", "space_group": "C2/m", "share_of_atoms": 0.409, "formation_energy_eV_per_atom": -1.951, "structure_is_by_analogy": true}, {"formula": "RbScSe2", "space_group": "R-3m", "share_of_atoms": 0.182, "formation_energy_eV_per_atom": -1.867, "structure_is_by_analogy": true}], "energy_above_that_mixture_meV_per_atom": 0}, "structure": {"cell": {"a": 6.933, "b": 12.086, "c": 8.367, "beta": 105.8}, "sites": [["Rb", "4g", 0, 0.1642, 0], ["Sc", "4h", 0, 0.3331, 0.5], ["Pa", "2c", 0, 0, 0.5], ["Se", "4i", 0.2857, 0, 0.3103], ["Se", "8j", 0.2349, 0.1727, 0.6892]], "relaxed_in": "r²SCAN+rVV10", "before_relaxation": {"source": "a calculated one from the Alexandria database", "space_group": "C2/m", "cell": {"a": 6.96, "b": 12.115, "c": 8.524, "beta": 105.78}, "sites": [["Rb", "4g", 0, 0.1654, 0], ["Sc", "4h", 0, 0.3329, 0.5], ["Pa", "2c", 0, 0, 0.5], ["Se", "4i", 0.2814, 0, 0.3128], ["Se", "8j", 0.2332, 0.1707, 0.6872]]}}, "notes_on_the_results": {"notes": ["Through its 6 Se, Sc shares edges with 3 Sc and 3 Pa. Through its 6 Se, Pa shares edges with 6 Sc. That count leaves out Rb.", "The magnetic order is undecided, since the lowest states are too close to rank with confidence.", "The band gap is indirect, from Γ to the zone-boundary point k = (0.5, 0.5, −0.5). Both edges of the gap belong to the majority spin. The least direct gap within one spin lies at the zone-boundary point k = (0.5, 0.5, −0.5). r²SCAN puts the filled 5f levels of protactinium too high and the empty ones too low, so the real gap may be much wider than r²SCAN's. Here k is in the reciprocal axes of the conventional cell.", "Spin–orbit coupling changes the gap by at most a third, and on average narrows the direct gaps by under a third of the least one, so the bands are taken not to be inverted by it."]}, "run_times": {"relaxation_and_ground_state": ["The learned potential PET-MAD, first guess at the structure, which DFT may not use (11 atoms): 15 s on 4 vCPUs (AMD EPYC).", "r²SCAN+rVV10 single point, 6 runs (11 atoms): from 11 s (40 k-points, light settings) to 30 s (30 k-points, spin-polarised) on 4 vCPUs (Intel Xeon), summing to 2.3 min.", "r²SCAN+rVV10 single point, 10 runs (spin-polarised): from 6 s (11 atoms, 48 k-points, light settings) to 41 s (22 atoms, 54 k-points) on 16 vCPUs, summing to 4.4 min.", "r²SCAN+rVV10 relaxation (11 atoms, 75 k-points, spin-polarised, 4 steps): 16 s on 16 vCPUs (Intel Xeon).", "r²SCAN+rVV10 single point with band energies, 3 runs (11 atoms, spin-polarised): from 9 s (40 k-points, bands at 13 k-points) to 31 s (108 k-points, bands at 18 k-points) on 16 vCPUs, summing to 68 s.", "r²SCAN+rVV10+SOC single point with band energies, 2 runs (11 atoms, 40 k-points): 18 s (bands at 13 k-points) and 21 s (with a search for the band edges over many further k-points) on 16 vCPUs (AMD EPYC).", "Together these used 1.9 vCPU-hours."]}}